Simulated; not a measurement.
{"formula": "CdZn2Se3", "space_group": "Cc", "property": "Seebeck coefficient against doping and temperature", "of": {"carriers": "electrons"}, "method": {"name": "Boltzmann equation at a constant relaxation time, on HSE06's bands with spin–orbit coupling, as our own script fitted them to its levels and r²SCAN's", "program": "The DFT code and BoltzTraP2 26.3.1"}, "notes": ["BoltzTraP2 interpolated the bands from 203 k-points that symmetry leaves distinct, and misses further points near the edges by about 1 meV.", "Each mass is that of one parabolic band with as many electrons and the same conductivity or Seebeck coefficient.", "The values without an axis are for grains of all orientations side by side. In so low a symmetry the axes are the conductivity's principal ones, which are found anew at each doping and temperature.", "While one sign of carrier conducts, the coefficient depends on how the relaxation time changes with energy, and not on its length. The second set of values has scattering in proportion to the density of states, which in doped crystals missed measurements by more, nearly always falling short, and sometimes had the wrong sign.", "The highest power factor is sought among the dopings of 10¹⁷ to 10²¹ per cm³ that give the coefficient the carriers' own sign, and leave the Fermi level within 0.5 eV of the gap.", "Doping only moves the Fermi level in the static crystal's bands, which is crude at 10²¹ per cm³. Phonon drag and polarons are left out, and whether the crystal can be so doped or so heated isn't calculated.", "The remaining notes are on the crystal's structure and ground state.", "The gap in r²SCAN+rVV10 is typically 20 to 30% too narrow, by our tests."], "caution": "Some of these results are doubtful; see the notes after them.", "values": {"net_doping_per_cm3": [1e+18, 1e+19, 1e+20, 1e+21], "seebeck_coefficient_microvolt_per_K": {"300 K": [-233, -81, -22, null], "600 K": [-322, -145, -43, null], "900 K": [-378, -192, -65, null]}, "seebeck_coefficient_with_scattering_by_density_of_states_microvolt_per_K": {"300 K": [-186, -49, -6, null], "600 K": [-268, -98, -13, null], "900 K": [-319, -137, -22, null]}, "seebeck_coefficient_by_axis_microvolt_per_K": {"best conducting": {"300 K": [-233, -81, -22, null], "600 K": [-322, -145, -44, null], "900 K": [-378, -192, -65, null]}, "second": {"300 K": [-233, -81, -22, null], "600 K": [-322, -145, -43, null], "900 K": [-378, -192, -65, null]}, "third": {"300 K": [-233, -81, -22, null], "600 K": [-322, -145, -43, null], "900 K": [-378, -192, -65, null]}}, "conductivity_over_relaxation_time_1e18_per_ohm_m_s": {"300 K": [0.21, 1.9, 14, null], "600 K": [0.2, 1.9, 14, null], "900 K": [0.18, 1.8, 14, null]}, "conductivity_over_relaxation_time_by_axis_1e18_per_ohm_m_s": {"best conducting": {"300 K": [0.21, 2.0, 14, null], "600 K": [0.2, 1.9, 14, null], "900 K": [0.19, 1.8, 14, null]}, "second": {"300 K": [0.21, 2.0, 14, null], "600 K": [0.2, 1.9, 14, null], "900 K": [0.18, 1.8, 14, null]}, "third": {"300 K": [0.21, 1.9, 14, null], "600 K": [0.19, 1.8, 14, null], "900 K": [0.18, 1.7, 13, null]}}, "fermi_level_above_the_conduction_band_bottom_eV": {"300 K": [0.0, 0.12, 0.48, null], "600 K": [-0.06, 0.1, 0.48, null], "900 K": [-0.14, 0.07, 0.47, null]}, "conductivity_mass_in_electron_masses": {"300 K": [0.13, 0.15, 0.2, null], "600 K": [0.14, 0.15, 0.2, null], "900 K": [0.15, 0.16, 0.21, null]}, "seebeck_mass_in_electron_masses": {"300 K": [0.13, 0.13, 0.16, null], "600 K": [0.13, 0.13, 0.16, null], "900 K": [0.14, 0.14, 0.16, null]}, "highest_power_factor_over_relaxation_time_1e10_W_per_m_K2_s": {"300 K": 1.4, "600 K": 3.9, "900 K": 7.0}, "doping_at_that_power_factor_per_cm3": {"300 K": 4e+18, "600 K": 1e+19, "900 K": 2e+19}, "seebeck_coefficient_at_that_power_factor_microvolt_per_K": {"300 K": -137, "600 K": -135, "900 K": -134}, "gap_of_these_bands_eV": 1.94}, "structure": {"cell": {"a": 7.084, "b": 12.316, "c": 7.061, "beta": 109.12}, "sites": [["Cd", "4a", 0, 0.0866, 0], ["Zn", "4a", 0.0004, 0.4169, 0.0027], ["Zn", "4a", 0.0014, 0.2546, 0.5036], ["Se", "4a", 0.1069, 0.4185, 0.37], ["Se", "4a", 0.1348, 0.2615, 0.8719], ["Se", "4a", 0.1373, 0.0938, 0.3931]], "relaxed_in": "r²SCAN+rVV10", "starting_structure": "a calculated one from the Alexandria database"}, "ground_state": {"method": "r²SCAN+rVV10", "program": "dft", "energy_above_hull_meV_per_atom": 7, "magnetic_order": "none"}, "notes_on_the_results": {"notes": ["The bands are r²SCAN's, corrected by a fit to HSE06's own levels at 38 k-points. Near the edges the fit misses a point that is left out of it by about 4 meV, on average.", "The bands have a gap of 1.94 eV, against a gap of 1.44 eV in r²SCAN with spin–orbit coupling.", "Within 0.3 eV of their bottom, the conduction bands have minima at Γ (one valley).", "A null Seebeck coefficient at one doping is where the Fermi level would lie over 0.5 eV beyond the gap, which wasn't calculated."], "on_the_method": {"known_error": "In our only tests with gaps over 1 eV in r²SCAN, on three oxides and TiCoSb, whose gaps reach 2.2 eV, it fell short of all 14 measured coefficients, typically by a third."}}, "run_times": {"this_property": ["r²SCAN single point, 2 runs (12 atoms): 18 s (36 k-points) and 55 s (135 k-points) on 4 vCPUs (Intel Xeon 6975P-C).", "r²SCAN single point with band energies, 2 runs (12 atoms, 36 k-points): 36 s (bands at 11 k-points) and 59 s (bands at 64 k-points) on 4 vCPUs (Intel Xeon).", "r²SCAN+SOC single point with band energies, 6 runs (12 atoms, 36 k-points): from 28 s (bands at 8 k-points) to 61 s (bands at 63 k-points) on 16 vCPUs (AMD EPYC), summing to 5.0 min.", "Gaussian-process model of a hybrid's correction to the bands, 3 runs: 1 to 2 s each on 4 vCPUs (AMD EPYC), summing to 4 s.", "HSE06+SOC single point with band energies, 4 runs (12 atoms, 18 k-points, light settings): from 2.3 min to 4.6 min (both of those: bands at 9 k-points) on 32 vCPUs (AMD EPYC), summing to 13 min.", "BoltzTraP2, band interpolation and Boltzmann transport (12 atoms, 12 bands, 203 irreducible k-points): 18 s on 4 vCPUs (AMD EPYC).", "BoltzTraP2, band interpolation and search for valleys (12 atoms, 12 bands, 203 irreducible k-points): 11 s on 4 vCPUs (AMD EPYC).", "Together these used 8.6 vCPU-hours."]}}